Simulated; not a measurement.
{"formula": "C17H20F2N4O3S", "space_group": "P1", "property": "effective masses", "method": {"name": "r²SCAN+rVV10 without spin–orbit coupling or phonons, as the bare bands' conductivity masses, averaged over each edge's carriers at 300 K", "program": "The DFT code and BoltzTraP2 26.3.1"}, "notes": ["A carrier's mass is the harmonic mean over directions.", "The distance to the next band is the least at one k-point, among the states within 0.1 eV of the edge.", "A density-of-states mass gives the effective density of states at 300 K, and can lie under the conductivity mass where a band isn't parabolic.", "Values are capped at 50 mₑ. A heavier mass is only rough, and the interpolation's noise can make it far too light.", "Coordinates of k are in the reciprocal axes of the conventional cell.", "The remaining notes are on the crystal's structure and ground state.", "In a crystal of molecules, the gap in r²SCAN+rVV10 was typically 35 to 45% narrower than by G₀W₀ in our tests."], "values": {"electron_mass_mₑ": 6.6, "electron_masses_by_direction_mₑ": {"at 3° from b": 3.5, "at 4° from the normal to the bc plane": 6.1, "normal to the ab plane": "over 50"}, "electron_density_of_states_mass_mₑ": 5.3, "effective_density_of_conduction_states_at_300_K_per_cm3": 3.1e+20, "conduction_bottom_at": "zone-boundary point k = (0.5, 0.5, 0)", "distance_to_the_next_conduction_band_eV": 0.21, "hole_mass_mₑ": 9.8, "hole_masses_by_direction_mₑ": {"at 14° from a": 4.2, "at 14° from the normal to the ac plane": 16, "normal to the ab plane": "over 50"}, "hole_density_of_states_mass_mₑ": 8.0, "effective_density_of_valence_states_at_300_K_per_cm3": 5.7e+20, "valence_top_at": "zone-boundary point k = (0, 0.5, 0)", "distance_to_the_next_valence_band_eV": 0.63}, "structure": {"cell": {"a": 5.895, "b": 6.609, "c": 11.601, "alpha": 90.75, "beta": 87.62, "gamma": 66.5}, "sites": [["C", "1a", 0, 0, 0], ["C", "1a", 0.014, 0.6205, 0.1362], ["C", "1a", 0.0721, 0.2619, 0.2635], ["C", "1a", 0.0976, 0.2699, 0.7395], ["C", "1a", 0.123, 0.4075, 0.1954], ["C", "1a", 0.1611, 0.5208, 0.6019], ["C", "1a", 0.1668, 0.14, 0.8471], ["C", "1a", 0.1949, 0.7652, 0.9807], ["C", "1a", 0.2129, 0.4064, 0.703], ["C", "1a", 0.3771, 0.3036, 0.1646], ["C", "1a", 0.3774, 0.9102, 0.8202], ["C", "1a", 0.4303, 0.7782, 0.9293], ["C", "1a", 0.4556, 0.4371, 0.083], ["C", "1a", 0.4893, 0.958, 0.4728], ["C", "1a", 0.8731, 0.3613, 0.5666], ["C", "1a", 0.9247, 0.2473, 0.6677], ["C", "1a", 0.9881, 0.4976, 0.5311], ["H", "1a", 0.0631, 0.088, 0.0636], ["H", "1a", 0.124, 0.6817, 0.9167], ["H", "1a", 0.2308, 0.2288, 0.9103], ["H", "1a", 0.2567, 0.6246, 0.5776], ["H", "1a", 0.3055, 0.8281, 0.7573], ["H", "1a", 0.3532, 0.1154, 0.5074], ["H", "1a", 0.4949, 0.3584, -0.0041], ["H", "1a", 0.5017, 0.8586, 0.9936], ["H", "1a", 0.5338, 0.8307, 0.5372], ["H", "1a", 0.5746, 0.6149, 0.9078], ["H", "1a", 0.5709, 0.006, 0.699], ["H", "1a", 0.6212, 0.4594, 0.1078], ["H", "1a", 0.6573, -0.0268, 0.4396], ["H", "1a", 0.683, 0.9852, 0.8264], ["H", "1a", 0.8316, 0.1417, 0.6916], ["H", "1a", 0.8227, 1.0017, 0.0323], ["H", "1a", 0.8981, 0.6084, 0.066], ["H", "1a", 0.8985, 0.7606, 0.1923], ["H", "1a", 0.9063, 0.2624, 0.3065], ["H", "1a", 0.9479, 0.5805, 0.45], ["O", "1a", 0.1253, 0.8707, 0.3947], ["O", "1a", 0.5509, 0.6781, 0.3031], ["O", "1a", 0.9523, 0.1159, 0.8947], ["N", "1a", 0.2369, 0.6502, 0.0888], ["N", "1a", 0.2952, 0.0805, 0.2673], ["N", "1a", 0.4872, 0.1068, 0.208], ["N", "1a", 0.606, 0.9138, 0.7705], ["S", "1a", 0.3617, 0.869, 0.358], ["F", "1a", 0.3875, 0.4267, 0.7689], ["F", "1a", 0.7028, 0.3372, 0.4993]], "relaxed_in": "r²SCAN+rVV10", "starting_structure": "a measured one from the Crystallography Open Database"}, "ground_state": {"method": "r²SCAN+rVV10", "program": "dft", "energy_above_hull_meV_per_atom": 305, "magnetic_order": "none"}, "notes_on_the_results": {"notes": ["Electrons, whose edge lies at the zone-boundary point k = (0.5, 0.5, 0): 3.50 mₑ at 3° from b, 6.08 at 4° from the normal to the bc plane and 140 normal to the ab plane, with a harmonic mean of 6.56. Their density-of-states mass, with all bands and valleys, is 5.30 mₑ. At the edge's own wavevector, the next band lies 0.28 eV higher. Among the states within 0.1 eV of the edge, that vertical distance falls to about 0.21 eV.", "Holes, whose edge lies at the zone-boundary point k = (0, 0.5, 0): 4.15 mₑ at 14° from a, 15.6 at 14° from the normal to the ac plane and 9900 normal to the ab plane, with a harmonic mean of 9.83. Their density-of-states mass, with all bands and valleys, is 8.02 mₑ. At the edge's own wavevector, the next band lies 0.67 eV lower. Among the states within 0.1 eV of the edge, that vertical distance falls to about 0.63 eV.", "The remaining notes are on the crystal's structure and ground state.", "Its volume ends 6% smaller than in the measured structure from which it began. The calculation leaves out thermal and zero-point expansion."], "on_the_method": {"known_error": "We have no test on crystals of molecules or on bands as narrow as its electrons' and holes', whose masses depend strongly on the functional, and whose real carriers often hop as small polarons."}}, "run_times": {"this_property": ["r²SCAN+rVV10 single point with band energies, 4 runs (47 atoms, 24 k-points): from 22 s (bands at 64 k-points) to 72 s (bands at 320 k-points) on 16 vCPUs (AMD EPYC), summing to 3.3 min.", "BoltzTraP2, band interpolation and Boltzmann transport (47 atoms, 3 bands, 327 irreducible k-points): 5 s on 4 vCPUs (AMD EPYC).", "Together these used 53 vCPU-minutes."]}}